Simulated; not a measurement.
{"formula": "Ca4In2O", "space_group": "I4_1/amd", "property": "phonon-limited electrical resistivity", "method": {"name": "An attempt at harmonic phonons and their coupling to the electrons by linear response in r²SCAN, without spin–orbit coupling, and then at the Boltzmann equation, whose result our own script scales to the converged plasma energy", "program": "dft"}, "notes": ["The DFT code relaxed the crystal again in r²SCAN, where its volume is the same. Linear response gave its harmonic phonons and their coupling to the electrons, on a mesh that stands for a supercell 15 Å wide. The electrons' smearing of 0.4 eV, with which the phonons were calculated, can hide a weak charge-density wave. For the sums over the Fermi surface, the phonons and their coupling were interpolated onto a much denser mesh."], "caution": "Some of these results are doubtful; see the notes after them.", "structure": {"origin_choice": 2, "cell": {"a": 4.921, "c": 27.595}, "sites": [["Ca", "8e", 0, 0.25, 0.1254], ["Ca", "8e", 0, 0.25, 0.7902], ["In", "8e", 0, 0.25, 0.2881], ["O", "4a", 0, 0.75, 0.125]], "relaxed_in": "r²SCAN", "starting_structure": "a calculated one, made by putting other elements into a structure from the Materials Project or the Crystallography Open Database and relaxing it with the learned potential PET-OMat"}, "values": {"resistivity_300K_microohm_cm": null}, "ground_state": {"method": "r²SCAN", "program": "dft", "energy_above_hull_meV_per_atom": 24, "magnetic_order": "none"}, "notes_on_the_results": {"notes": ["No value is given. It is a semimetal or a poor metal, with a plasma energy of 0.7 eV in r²SCAN, whose few carriers depend too much on the functional and the mesh.", "The run's numbers follow all the same. They may be far off.", "By the Boltzmann equation, phonons give a perfect crystal 143 μΩ cm at 300 K, as the inverse of its mean conductivity. It is 141 in the plane of a and b, and 147 along c.", "Carriers, in r²SCAN: a plasma energy of 0.66 eV, 0.10 states per eV per atom at the Fermi level, and a root mean square speed of 0.20 × 10⁶ m/s. The plasma energy is a root mean square over directions. It is 0.652 in the plane of a and b, and 0.681 along c. The density of states is averaged over much less than 0.1 eV, and a mean over that range differs from it.", "Scattering: λ = 0.12, and λ_tr = 0.10 with each collision counted by how much it turns the current. Half of λ_tr comes from phonons under 12.0 meV. The lifetime, by Drude's formula, is 78.1 fs.", "In μΩ cm, the resistivity is 1207 λ_tr over the square of the plasma energy in eV, times 0.96 for how fully 300 K excites the phonons, and times 0.54 for the rest: the current favours the states that scatter least, and the bands change within kT of the Fermi level. With only the temperature and the phonons' excitation changed, as in Ziman's formula, it rises by 0.359% per K at 300 K, and falls to 25.2 μΩ cm at 77 K, where that formula errs high. Half of the resistivity at 77 K comes from phonons under 11.1 meV.", "The mean free path, weighted by the current, is 19.9 nm. A square wire 8 nm wide along a, the best of three directions at right angles, would have 362 μΩ cm, if its walls scatter every electron diffusely. Wires in other directions may differ: in our two tests on cubic metals, they gave up to 7% more in NiAl, and about twice as much in ReO₃.", "By Drude's formula, the resistivity is scaled from the plasma energy on the Fermi surface's mesh to the converged one. The mean free path isn't scaled, and its change with the mesh isn't given. With an eighth of the points on the mesh for the Fermi surface, the resistivity comes out within 1%, and changes by up to 2% along single directions, and the wire's differs by under 1%. The density of states on the mesh for the Fermi surface is 19% above the converged one, so λ is probably about as much too high. The figure that is given for the states at the Fermi level is the converged one, and not the mesh's. The phonons' own mesh wasn't refined. The phonons were calculated directly at none of the wavevectors that would double the primitive cell, so an instability there could be missed.", "The remaining notes are on the crystal's structure and ground state.", "The ground state's bands, in r²SCAN, touch or overlap only slightly, and that functional can close a real gap."], "on_the_method": {"known_error": "In our tests it gave 0.35 to 1.6 times the measured resistivities of 37 compounds, and typically 0.85 times. Those runs had passed the checks that this one failed."}}, "run_times": {"this_property": ["r²SCAN single point, 2 runs (14 atoms): 8 s (25 k-points) and 12 s (256 k-points) on 4 vCPUs.", "r²SCAN relaxation (14 atoms, 72 k-points, 3 steps): 4 s on 16 vCPUs (AMD EPYC).", "r²SCAN relaxation (14 atoms, 128 k-points, 3 steps): 15 s on 4 vCPUs (Intel Xeon 6975P-C).", "r²SCAN DFPT electron–phonon coupling with its ground state, Boltzmann resistivity and Eliashberg equations (14 atoms, 72 k-points, 9-point q-mesh, 1,944-point fine k- and q-mesh): 28 min on 60 vCPUs (AMD EPYC).", "Together these used 28 vCPU-hours."]}}